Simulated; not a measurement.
{"series": "Knocking the modifier's own atom off bare Mo(100), along the normal (8 in the cell, or 10.1 per nm²)", "what_changes": "the modifier, and with it the site", "about": "These values are gathered from the members' own records, and the series may have further members that aren't given here. A pair of members is compared in the methods that have both. The methods disagree on it if two put it in opposite orders, each by more than any stated margin, and it's otherwise too close to tell if one is within that margin. Signs are counted likewise. A percentage is null where the mean size is within the margin. Agreement between methods doesn't show that they're right.", "quantities": [{"quantity": "the least kick that takes it off, in eV", "methods_and_checks": ["Molecular dynamics in r²SCAN in VASP, on few k-points, with each threshold found to within 3%. Where surfaces are compared, each has one site, chosen for its few bonds to the host, and beside a foreign atom if any is. It needn't be the easiest site. A group's atoms all get the same velocity, and the threshold for a recoil of just one of them could be quite different. A sample was searched again in other functionals. Three thresholds in r²SCAN were checked against electron-beam damage. A threshold's largest part is the energy to free an atom, which was checked by 24 elements' cohesive energies, without zero-point or spin–orbit terms. In r²SCAN those are a mean of 0.36 eV (6%) off, and the differences between elements 0.51 eV (25%), of which 94% have the right sign. The three thresholds meet the marks that were set beforehand, but those differences miss theirs, of 20%, so a comparison between elemental solids is rough."], "members": [{"member": "added Cl: Cl from atom 26, with 2 bonds to Mo", "note": "Its own record lists doubts.", "r²SCAN": 3.79}, {"member": "added F: F from atom 36, with 2 bonds to Mo", "note": "Its own record lists doubts.", "r²SCAN": 5.7}, {"member": "added N: N from atom 36, with 5 bonds to Mo", "r²SCAN": 7.77}, {"member": "added S: S from atom 26, with 4 bonds to Mo", "r²SCAN": 5.53}]}, {"quantity": "the frozen removal energy, in eV", "methods_and_checks": ["In VASP, on few k-points. The energy to take the kicked atoms far away with every atom frozen, theirs and the slab's, as single points on the r²SCAN structure. The slab and the free atoms are each neutral, and each the lowest that a few starting spins led to. The other methods start from r²SCAN's electronic states, and only rVV10 has long-range dispersion. Nothing relaxes, so it's more than a desorption energy. It can't be measured."], "members": [{"member": "added Cl: Cl from atom 26, with 2 bonds to Mo", "note": "Its own record lists doubts.", "r²SCAN": 3.86, "r²SCAN+rVV10": 4.1, "PBEsol": 4.21, "RPBE": 3.21}, {"member": "added F: F from atom 36, with 2 bonds to Mo", "note": "Its own record lists doubts.", "r²SCAN": 5.46, "r²SCAN+rVV10": 5.56, "PBEsol": 5.74, "RPBE": 5.0}, {"member": "added N: N from atom 36, with 5 bonds to Mo", "r²SCAN": 7.36, "r²SCAN+rVV10": 7.49, "PBEsol": 8.16, "RPBE": 7.03}, {"member": "added S: S from atom 26, with 4 bonds to Mo", "r²SCAN": 5.4, "r²SCAN+rVV10": 5.64, "PBEsol": 6.1, "RPBE": 4.89}], "agreement": {"margin": 0.1, "all methods": {"on_each_member's_sign": {"agree": 4, "disagree": 0}, "on_each_pair's_order": {"agree": 5, "disagree": 1}}, "r²SCAN+rVV10 against r²SCAN": {"on_each_member's_sign": {"agree": 4, "disagree": 0}, "on_each_pair's_order": {"agree": 5, "disagree": 0, "too_close_to_tell": 1}, "mean_difference": 0.177, "mean_absolute_difference_as_percent_of_the_mean_size": 3.2, "mean_absolute_difference_in_changes_between_members_as_percent_of_their_mean_size": 5.0}, "PBEsol against r²SCAN": {"on_each_member's_sign": {"agree": 4, "disagree": 0}, "on_each_pair's_order": {"agree": 5, "disagree": 0, "too_close_to_tell": 1}, "mean_difference": 0.532, "mean_absolute_difference_as_percent_of_the_mean_size": 9.6, "mean_absolute_difference_in_changes_between_members_as_percent_of_their_mean_size": 18.1}, "RPBE against r²SCAN": {"on_each_member's_sign": {"agree": 4, "disagree": 0}, "on_each_pair's_order": {"agree": 5, "disagree": 0, "too_close_to_tell": 1}, "mean_difference": -0.488, "mean_absolute_difference_as_percent_of_the_mean_size": 8.8, "mean_absolute_difference_in_changes_between_members_as_percent_of_their_mean_size": 9.6}}}]}